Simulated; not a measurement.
{"series": "Thermal ALD on TiN(100) with H2 and then NH3", "what_changes": "the metal's precursor", "about": "These values are gathered from the members' own records, and the series may have further members that aren't given here. A pair of members is compared in the methods that have both. The methods disagree on it if two put it in opposite orders, each by more than any stated margin, and it's otherwise too close to tell if one is within that margin. Signs are counted likewise. A percentage is null where the mean size is within the margin. Agreement between methods doesn't show that they're right.", "quantities": [{"quantity": "the lowest temperature at which the film grows, limited or not, in K"}, {"quantity": "the lowest temperature at which the precursor by itself goes on depositing its metal, or a carbide, nitride, oxide or phosphide of it, in K", "methods_and_checks": ["Our own mean-field simulations of thermal ALD on one face of the film, every 25 °C from 50 to 650 °C, with rate constants from plane-wave DFT: rev-vdW-DF2's structures and vibrations, and each functional's single points. Doses are 10 Pa of the precursor for 2 s and 100 Pa of each co-reactant for 10 s. optB88-vdW is close kin to rev-vdW-DF2, and RPBE has no dispersion, which can give a molecule a false barrier to landing. The model has only the film's own surface and buries free carbon only where a quantity says so, so it can miss the decomposition that ends a real window. It assumes that by-products never return, so that an uphill cycle can run, that a dose of Si or B limits itself, and that just one layer of a compound film can react in a cycle, and mixes freely. It also assumes that H and a co-reactant's own species don't crowd the precursor's, though in DFT's layers they do. Many windows rest on that, so a note gives rev-vdW-DF2's value with shared crowding where it differs. Each cycle has its own list of steps, whose choice can change a carbon-bearing precursor's growth hundreds of times, and decide whether there is any. A full layer can jam, since a step's products need their whole size in it, which can give a false lack of growth. Growth can be very sensitive to those sizes: making one residue 7% smaller cut one cycle's a hundredfold, and giving fragments that differ only in H their own sizes, in place of one, moved some onsets by over 200 K, in several functionals alike. Growth counts as the film's where it's near its composition, the precursor doesn't go on depositing with its residues, and no one foreign solid stays favoured, with over one atom a nm² of its foreign elements on the face, through all the doses (in unlimited growth, the precursor's) of the last cycle, or of most of the last ones where they swing. One usually is after some dose, so a real film may be impure. Growth doesn't count as self-limited where a longer dose of the precursor, or of a co-reactant with Al or Zn, was found to raise the deposit steeply, to several layers. All four functionals put every checked deposition from a halide, a carbonyl or RuO4 too far uphill, by about half of its enthalpy's mean size, so a lack of growth, or etching, may be false even where they agree. This model missed our pass mark against published processes (70% of each outcome right, and temperatures within 50 K, better than guessing their median and 75% in order). So did an earlier version, whose cases guided its changes. It ran at its own doses, on flat faces, and is fitted to no case, but wasn't built blind to any. Growth counted, self-limited or not, at any temperature that the paper tried, unless one foreign solid stayed favoured. The figures are rev-vdW-DF2's. Its new cases are too few for a pass. Of 6 processes that grew the metal, it grew it in 3, but all of those are just old cases with one more dose. In 6 that grew an oxide or a nitride, it grew no metal, but nothing else either. For 7 precursors, its temperatures of decomposition were a mean 219 K from the published ones (42% of the absolute temperature; +162 K with its sign), or 120 K (23%; +40 K) if their carbon can become graphite, against 85 K for guessing their median. Many of the published ones are only upper bounds, and one is disputed. On the old cases, which are no test of the changes, it grew the metal in 19 of the 24 that did (RPBE in 4, and rev-vdW-DF2 in 2 if every adsorbate crowds every other), and wrongly in 3 of the 11 that didn't. It was off by 78 K (16%; +58 K) in 18 lowest reported temperatures of growth, against 47 K for guessing, and by 267 K (50%; +255 K) in 8 of decomposition, or 126 K (24%; +37 K) with graphite, against 86 K. Temperatures outside 50 to 650 °C count as those ends, and without graphite 9 of the 15 precursors didn't decompose below 650 °C. Most of the processes that grew the metal burn the ligands of Ru, Rh or Ir, and none confirms the model's growth from a chloride, or of a silicide or an aluminide. The model also missed our pass mark on published processes for Co, Cu, Ni, Pt, W and four nitrides, with no silicide or aluminide among them. They were listed beforehand, but the model was then changed after runs on closely related cycles, and a few weren't calculated. In rev-vdW-DF2 it grew the metal in 13 of 15 that did (7 if every adsorbate crowds every other, and 4 in RPBE), though two of those were only a Cu precursor's own decomposition. The count stayed at 13 until more of nitrogen's steps were added, which made it 14, but that came after these results had been seen, so the gain is no test. It grew the metal in just 2 of 12 more that had been set aside as poorer tests. It grew a conducting nitride in 2 of 10 that did, and only from 450 °C. Of 28 that gave an oxide, another nitride or nothing, it wrongly grew the conductor in 11 (4 with that crowding), and nothing in 14. With O₂ or O₃ as the only co-reactant, all 12 processes of Co, Cu, Ni and W really gave oxides, but it gave the metal in 7. It was off by a mean 122 K (23% of the absolute temperature; +89 K with its sign) in 11 lowest reported temperatures of growth, most of all on the nitrides, against 79 K for guessing their median. In 11 temperatures of decomposition, many only bounds and none on Cu or Ni, it was off by 264 K (51%; +264 K), or 135 K (26%; +84 K) with graphite, against 66 K. Those figures count as 650 °C the 2 that didn't grow below that, and the 7 that didn't decompose (1 with graphite)."], "members": [{"member": "Ti(C6H6)2", "note": "No temperature can be given in RPBE. On a nitride the model has only some of the states through which a real cycle may run, and the metal has to lose its halogens and organic ligands before it joins the film. That can decide the outcome, so a lack of growth may be false. Any metal from the precursor by itself grows at this compound face's rates, though it would soon cover the face, so such growth may be false. The precursor's carbon has no sink in the model's main runs, so any that stays shuts the face, and limits the growth by assumption. A lack of deposition by the precursor alone, or a window's upper end, is therefore no sign that it's stable. In the other limit, if its carbon can also become graphite with no barrier, which may be too easy, the precursor alone first goes on depositing at 475 °C in rev-vdW-DF2. Only bare C atoms and chains become graphite, so any other fragments can jam the face, and delay that by over 100 K.", "rev-vdW-DF2": 748.0, "r²SCAN+rVV10": 773.0, "optB88-vdW": 748.0}, {"member": "Ti(CH3)2Cp2", "note": "No temperature can be given in rev-vdW-DF2, r²SCAN+rVV10, optB88-vdW and RPBE. On a nitride the model has only some of the states through which a real cycle may run, and the metal has to lose its halogens and organic ligands before it joins the film. That can decide the outcome, so a lack of growth may be false. The precursor's carbon has no sink in the model's main runs, so any that stays shuts the face, and limits the growth by assumption. A lack of deposition by the precursor alone, or a window's upper end, is therefore no sign that it's stable. In the other limit, if its carbon can also become graphite with no barrier, which may be too easy, the precursor alone still stops up to 650 °C in rev-vdW-DF2. Other residues, or fragments that don't reach bare C, can still shut the face, so that is no sign of stability either."}, {"member": "Ti(CH3)Cl3", "note": "On a nitride the model has only some of the states through which a real cycle may run, and the metal has to lose its halogens and organic ligands before it joins the film. That can decide the outcome, so a lack of growth may be false. Any metal from the precursor by itself grows at this compound face's rates, though it would soon cover the face, so such growth may be false. The precursor's carbon has no sink in the model's main runs, so any that stays shuts the face, and limits the growth by assumption. A lack of deposition by the precursor alone, or a window's upper end, is therefore no sign that it's stable. In the other limit, if its carbon can also become graphite with no barrier, which may be too easy, the precursor alone first goes on depositing at 425 °C in rev-vdW-DF2. Only bare C atoms and chains become graphite, so any other fragments can jam the face, and delay that by over 100 K.", "r²SCAN+rVV10": 798.0, "optB88-vdW": 723.0, "RPBE": 873.0}, {"member": "Ti(CH3CH(CH3)O)4", "note": "No temperature can be given in RPBE. With shared crowding, 748 K. On a nitride the model has only some of the states through which a real cycle may run, and the metal has to lose its halogens and organic ligands before it joins the film. That can decide the outcome, so a lack of growth may be false. Any metal from the precursor by itself grows at this compound face's rates, though it would soon cover the face, so such growth may be false. The precursor's carbon has no sink in the model's main runs, so any that stays shuts the face, and limits the growth by assumption. A lack of deposition by the precursor alone, or a window's upper end, is therefore no sign that it's stable. In the other limit, if its carbon can also become graphite with no barrier, which may be too easy, the precursor alone first goes on depositing at 450 °C in rev-vdW-DF2. Only bare C atoms and chains become graphite, so any other fragments can jam the face, and delay that by over 100 K.", "rev-vdW-DF2": 723.0, "r²SCAN+rVV10": 748.0, "optB88-vdW": 723.0}, {"member": "Ti(N(CH3)2)2Cl2", "note": "No temperature can be given in RPBE. On a nitride the model has only some of the states through which a real cycle may run, and the metal has to lose its halogens and organic ligands before it joins the film. That can decide the outcome, so a lack of growth may be false. What the precursor deposits by itself may be the film, or a solid that would soon cover the face, though it grows at this face's rates. The precursor's carbon has no sink in the model's main runs, so any that stays shuts the face, and limits the growth by assumption. A lack of deposition by the precursor alone, or a window's upper end, is therefore no sign that it's stable. In the other limit, if its carbon can also become graphite with no barrier, which may be too easy, the precursor alone first goes on depositing at 450 °C in rev-vdW-DF2. Only bare C atoms and chains become graphite, so any other fragments can jam the face, and delay that by over 100 K.", "rev-vdW-DF2": 723.0, "r²SCAN+rVV10": 723.0}, {"member": "Ti(N(CH3)2)3Cp", "note": "No temperature can be given in RPBE. With shared crowding, none. On a nitride the model has only some of the states through which a real cycle may run, and the metal has to lose its halogens and organic ligands before it joins the film. That can decide the outcome, so a lack of growth may be false. What the precursor deposits by itself may be the film, or a solid that would soon cover the face, though it grows at this face's rates. The precursor's carbon has no sink in the model's main runs, so any that stays shuts the face, and limits the growth by assumption. A lack of deposition by the precursor alone, or a window's upper end, is therefore no sign that it's stable. In the other limit, if its carbon can also become graphite with no barrier, which may be too easy, the precursor alone first goes on depositing at 425 °C in rev-vdW-DF2. Only bare C atoms and chains become graphite, so any other fragments can jam the face, and delay that by over 100 K.", "r²SCAN+rVV10": 773.0, "optB88-vdW": 648.0}, {"member": "TiBr4", "note": "None up to 923 K in rev-vdW-DF2, r²SCAN+rVV10, optB88-vdW and RPBE. On a nitride the model has only some of the states through which a real cycle may run, and the metal has to lose its halogens and organic ligands before it joins the film. That can decide the outcome, so a lack of growth may be false."}, {"member": "TiCl4", "note": "None up to 923 K in rev-vdW-DF2, r²SCAN+rVV10, optB88-vdW and RPBE. On a nitride the model has only some of the states through which a real cycle may run, and the metal has to lose its halogens and organic ligands before it joins the film. That can decide the outcome, so a lack of growth may be false."}, {"member": "TiCpCl3", "note": "No temperature can be given in rev-vdW-DF2, r²SCAN+rVV10, optB88-vdW and RPBE. On a nitride the model has only some of the states through which a real cycle may run, and the metal has to lose its halogens and organic ligands before it joins the film. That can decide the outcome, so a lack of growth may be false. The precursor's carbon has no sink in the model's main runs, so any that stays shuts the face, and limits the growth by assumption. A lack of deposition by the precursor alone, or a window's upper end, is therefore no sign that it's stable. In the other limit, if its carbon can also become graphite with no barrier, which may be too easy, the precursor alone still stops up to 650 °C in rev-vdW-DF2. Other residues, or fragments that don't reach bare C, can still shut the face, so that is no sign of stability either."}, {"member": "TiF4", "note": "None up to 923 K in rev-vdW-DF2, r²SCAN+rVV10, optB88-vdW and RPBE. On a nitride the model has only some of the states through which a real cycle may run, and the metal has to lose its halogens and organic ligands before it joins the film. That can decide the outcome, so a lack of growth may be false."}, {"member": "TiI4", "note": "None up to 923 K in rev-vdW-DF2, r²SCAN+rVV10, optB88-vdW and RPBE. On a nitride the model has only some of the states through which a real cycle may run, and the metal has to lose its halogens and organic ligands before it joins the film. That can decide the outcome, so a lack of growth may be false."}]}, {"quantity": "the lowest temperature at which one dose of the precursor by itself leaves a C atom a nm² in broken ligands, in K", "methods_and_checks": ["Our own mean-field simulations of thermal ALD on one face of the film, every 25 °C from 50 to 650 °C, with rate constants from plane-wave DFT: rev-vdW-DF2's structures and vibrations, and each functional's single points. Doses are 10 Pa of the precursor for 2 s and 100 Pa of each co-reactant for 10 s. optB88-vdW is close kin to rev-vdW-DF2, and RPBE has no dispersion, which can give a molecule a false barrier to landing. The model has only the film's own surface and buries free carbon only where a quantity says so, so it can miss the decomposition that ends a real window. It assumes that by-products never return, so that an uphill cycle can run, that a dose of Si or B limits itself, and that just one layer of a compound film can react in a cycle, and mixes freely. It also assumes that H and a co-reactant's own species don't crowd the precursor's, though in DFT's layers they do. Many windows rest on that, so a note gives rev-vdW-DF2's value with shared crowding where it differs. Each cycle has its own list of steps, whose choice can change a carbon-bearing precursor's growth hundreds of times, and decide whether there is any. A full layer can jam, since a step's products need their whole size in it, which can give a false lack of growth. Growth can be very sensitive to those sizes: making one residue 7% smaller cut one cycle's a hundredfold, and giving fragments that differ only in H their own sizes, in place of one, moved some onsets by over 200 K, in several functionals alike. Growth counts as the film's where it's near its composition, the precursor doesn't go on depositing with its residues, and no one foreign solid stays favoured, with over one atom a nm² of its foreign elements on the face, through all the doses (in unlimited growth, the precursor's) of the last cycle, or of most of the last ones where they swing. One usually is after some dose, so a real film may be impure. Growth doesn't count as self-limited where a longer dose of the precursor, or of a co-reactant with Al or Zn, was found to raise the deposit steeply, to several layers. All four functionals put every checked deposition from a halide, a carbonyl or RuO4 too far uphill, by about half of its enthalpy's mean size, so a lack of growth, or etching, may be false even where they agree. This model missed our pass mark against published processes (70% of each outcome right, and temperatures within 50 K, better than guessing their median and 75% in order). So did an earlier version, whose cases guided its changes. It ran at its own doses, on flat faces, and is fitted to no case, but wasn't built blind to any. Growth counted, self-limited or not, at any temperature that the paper tried, unless one foreign solid stayed favoured. The figures are rev-vdW-DF2's. Its new cases are too few for a pass. Of 6 processes that grew the metal, it grew it in 3, but all of those are just old cases with one more dose. In 6 that grew an oxide or a nitride, it grew no metal, but nothing else either. For 7 precursors, its temperatures of decomposition were a mean 219 K from the published ones (42% of the absolute temperature; +162 K with its sign), or 120 K (23%; +40 K) if their carbon can become graphite, against 85 K for guessing their median. Many of the published ones are only upper bounds, and one is disputed. On the old cases, which are no test of the changes, it grew the metal in 19 of the 24 that did (RPBE in 4, and rev-vdW-DF2 in 2 if every adsorbate crowds every other), and wrongly in 3 of the 11 that didn't. It was off by 78 K (16%; +58 K) in 18 lowest reported temperatures of growth, against 47 K for guessing, and by 267 K (50%; +255 K) in 8 of decomposition, or 126 K (24%; +37 K) with graphite, against 86 K. Temperatures outside 50 to 650 °C count as those ends, and without graphite 9 of the 15 precursors didn't decompose below 650 °C. Most of the processes that grew the metal burn the ligands of Ru, Rh or Ir, and none confirms the model's growth from a chloride, or of a silicide or an aluminide. The model also missed our pass mark on published processes for Co, Cu, Ni, Pt, W and four nitrides, with no silicide or aluminide among them. They were listed beforehand, but the model was then changed after runs on closely related cycles, and a few weren't calculated. In rev-vdW-DF2 it grew the metal in 13 of 15 that did (7 if every adsorbate crowds every other, and 4 in RPBE), though two of those were only a Cu precursor's own decomposition. The count stayed at 13 until more of nitrogen's steps were added, which made it 14, but that came after these results had been seen, so the gain is no test. It grew the metal in just 2 of 12 more that had been set aside as poorer tests. It grew a conducting nitride in 2 of 10 that did, and only from 450 °C. Of 28 that gave an oxide, another nitride or nothing, it wrongly grew the conductor in 11 (4 with that crowding), and nothing in 14. With O₂ or O₃ as the only co-reactant, all 12 processes of Co, Cu, Ni and W really gave oxides, but it gave the metal in 7. It was off by a mean 122 K (23% of the absolute temperature; +89 K with its sign) in 11 lowest reported temperatures of growth, most of all on the nitrides, against 79 K for guessing their median. In 11 temperatures of decomposition, many only bounds and none on Cu or Ni, it was off by 264 K (51%; +264 K), or 135 K (26%; +84 K) with graphite, against 66 K. Those figures count as 650 °C the 2 that didn't grow below that, and the 7 that didn't decompose (1 with graphite)."], "members": [{"member": "Ti(C6H6)2", "note": "None up to 923 K in RPBE. Perhaps lower in r²SCAN+rVV10 and optB88-vdW. On a nitride the model has only some of the states through which a real cycle may run, and the metal has to lose its halogens and organic ligands before it joins the film. That can decide the outcome, so a lack of growth may be false. Any metal from the precursor by itself grows at this compound face's rates, though it would soon cover the face, so such growth may be false. The precursor's carbon has no sink in the model's main runs, so any that stays shuts the face, and limits the growth by assumption. A lack of deposition by the precursor alone, or a window's upper end, is therefore no sign that it's stable. In the other limit, if its carbon can also become graphite with no barrier, which may be too easy, the precursor alone first goes on depositing at 475 °C in rev-vdW-DF2. Only bare C atoms and chains become graphite, so any other fragments can jam the face, and delay that by over 100 K.", "rev-vdW-DF2": 348.0, "r²SCAN+rVV10": 323.0, "optB88-vdW": 323.0}, {"member": "Ti(CH3)2Cp2", "note": "None up to 923 K in RPBE. With shared crowding, 598 K. On a nitride the model has only some of the states through which a real cycle may run, and the metal has to lose its halogens and organic ligands before it joins the film. That can decide the outcome, so a lack of growth may be false. The precursor's carbon has no sink in the model's main runs, so any that stays shuts the face, and limits the growth by assumption. A lack of deposition by the precursor alone, or a window's upper end, is therefore no sign that it's stable. In the other limit, if its carbon can also become graphite with no barrier, which may be too easy, the precursor alone still stops up to 650 °C in rev-vdW-DF2. Other residues, or fragments that don't reach bare C, can still shut the face, so that is no sign of stability either.", "rev-vdW-DF2": 573.0, "r²SCAN+rVV10": 548.0, "optB88-vdW": 573.0}, {"member": "Ti(CH3)Cl3", "note": "None up to 923 K in RPBE. With shared crowding, 573 K. On a nitride the model has only some of the states through which a real cycle may run, and the metal has to lose its halogens and organic ligands before it joins the film. That can decide the outcome, so a lack of growth may be false. Any metal from the precursor by itself grows at this compound face's rates, though it would soon cover the face, so such growth may be false. The precursor's carbon has no sink in the model's main runs, so any that stays shuts the face, and limits the growth by assumption. A lack of deposition by the precursor alone, or a window's upper end, is therefore no sign that it's stable. In the other limit, if its carbon can also become graphite with no barrier, which may be too easy, the precursor alone first goes on depositing at 425 °C in rev-vdW-DF2. Only bare C atoms and chains become graphite, so any other fragments can jam the face, and delay that by over 100 K.", "rev-vdW-DF2": 498.0, "r²SCAN+rVV10": 498.0, "optB88-vdW": 523.0}, {"member": "Ti(CH3CH(CH3)O)4", "note": "None up to 923 K in rev-vdW-DF2 and RPBE. With shared crowding, 373 K. On a nitride the model has only some of the states through which a real cycle may run, and the metal has to lose its halogens and organic ligands before it joins the film. That can decide the outcome, so a lack of growth may be false. Any metal from the precursor by itself grows at this compound face's rates, though it would soon cover the face, so such growth may be false. The precursor's carbon has no sink in the model's main runs, so any that stays shuts the face, and limits the growth by assumption. A lack of deposition by the precursor alone, or a window's upper end, is therefore no sign that it's stable. In the other limit, if its carbon can also become graphite with no barrier, which may be too easy, the precursor alone first goes on depositing at 450 °C in rev-vdW-DF2. Only bare C atoms and chains become graphite, so any other fragments can jam the face, and delay that by over 100 K.", "r²SCAN+rVV10": 373.0, "optB88-vdW": 348.0}, {"member": "Ti(N(CH3)2)2Cl2", "note": "None up to 923 K in rev-vdW-DF2, optB88-vdW and RPBE. On a nitride the model has only some of the states through which a real cycle may run, and the metal has to lose its halogens and organic ligands before it joins the film. That can decide the outcome, so a lack of growth may be false. What the precursor deposits by itself may be the film, or a solid that would soon cover the face, though it grows at this face's rates. The precursor's carbon has no sink in the model's main runs, so any that stays shuts the face, and limits the growth by assumption. A lack of deposition by the precursor alone, or a window's upper end, is therefore no sign that it's stable. In the other limit, if its carbon can also become graphite with no barrier, which may be too easy, the precursor alone first goes on depositing at 450 °C in rev-vdW-DF2. Only bare C atoms and chains become graphite, so any other fragments can jam the face, and delay that by over 100 K.", "r²SCAN+rVV10": 598.0}, {"member": "Ti(N(CH3)2)3Cp", "note": "None up to 923 K in rev-vdW-DF2, optB88-vdW and RPBE. On a nitride the model has only some of the states through which a real cycle may run, and the metal has to lose its halogens and organic ligands before it joins the film. That can decide the outcome, so a lack of growth may be false. What the precursor deposits by itself may be the film, or a solid that would soon cover the face, though it grows at this face's rates. The precursor's carbon has no sink in the model's main runs, so any that stays shuts the face, and limits the growth by assumption. A lack of deposition by the precursor alone, or a window's upper end, is therefore no sign that it's stable. In the other limit, if its carbon can also become graphite with no barrier, which may be too easy, the precursor alone first goes on depositing at 425 °C in rev-vdW-DF2. Only bare C atoms and chains become graphite, so any other fragments can jam the face, and delay that by over 100 K.", "r²SCAN+rVV10": 648.0}, {"member": "TiCpCl3", "note": "None up to 923 K in RPBE. Perhaps lower in rev-vdW-DF2, r²SCAN+rVV10 and optB88-vdW. On a nitride the model has only some of the states through which a real cycle may run, and the metal has to lose its halogens and organic ligands before it joins the film. That can decide the outcome, so a lack of growth may be false. The precursor's carbon has no sink in the model's main runs, so any that stays shuts the face, and limits the growth by assumption. A lack of deposition by the precursor alone, or a window's upper end, is therefore no sign that it's stable. In the other limit, if its carbon can also become graphite with no barrier, which may be too easy, the precursor alone still stops up to 650 °C in rev-vdW-DF2. Other residues, or fragments that don't reach bare C, can still shut the face, so that is no sign of stability either.", "rev-vdW-DF2": 323.0, "r²SCAN+rVV10": 323.0, "optB88-vdW": 323.0}]}, {"quantity": "the lowest temperature at which the precursor by itself goes on depositing if its carbon can also become graphite with no barrier, in K", "methods_and_checks": ["Our own mean-field simulations of thermal ALD on one face of the film, every 25 °C from 50 to 650 °C, with rate constants from plane-wave DFT: rev-vdW-DF2's structures and vibrations, and each functional's single points. Doses are 10 Pa of the precursor for 2 s and 100 Pa of each co-reactant for 10 s. optB88-vdW is close kin to rev-vdW-DF2, and RPBE has no dispersion, which can give a molecule a false barrier to landing. The model has only the film's own surface and buries free carbon only where a quantity says so, so it can miss the decomposition that ends a real window. It assumes that by-products never return, so that an uphill cycle can run, that a dose of Si or B limits itself, and that just one layer of a compound film can react in a cycle, and mixes freely. It also assumes that H and a co-reactant's own species don't crowd the precursor's, though in DFT's layers they do. Many windows rest on that, so a note gives rev-vdW-DF2's value with shared crowding where it differs. Each cycle has its own list of steps, whose choice can change a carbon-bearing precursor's growth hundreds of times, and decide whether there is any. A full layer can jam, since a step's products need their whole size in it, which can give a false lack of growth. Growth can be very sensitive to those sizes: making one residue 7% smaller cut one cycle's a hundredfold, and giving fragments that differ only in H their own sizes, in place of one, moved some onsets by over 200 K, in several functionals alike. Growth counts as the film's where it's near its composition, the precursor doesn't go on depositing with its residues, and no one foreign solid stays favoured, with over one atom a nm² of its foreign elements on the face, through all the doses (in unlimited growth, the precursor's) of the last cycle, or of most of the last ones where they swing. One usually is after some dose, so a real film may be impure. Growth doesn't count as self-limited where a longer dose of the precursor, or of a co-reactant with Al or Zn, was found to raise the deposit steeply, to several layers. All four functionals put every checked deposition from a halide, a carbonyl or RuO4 too far uphill, by about half of its enthalpy's mean size, so a lack of growth, or etching, may be false even where they agree. This model missed our pass mark against published processes (70% of each outcome right, and temperatures within 50 K, better than guessing their median and 75% in order). So did an earlier version, whose cases guided its changes. It ran at its own doses, on flat faces, and is fitted to no case, but wasn't built blind to any. Growth counted, self-limited or not, at any temperature that the paper tried, unless one foreign solid stayed favoured. The figures are rev-vdW-DF2's. Its new cases are too few for a pass. Of 6 processes that grew the metal, it grew it in 3, but all of those are just old cases with one more dose. In 6 that grew an oxide or a nitride, it grew no metal, but nothing else either. For 7 precursors, its temperatures of decomposition were a mean 219 K from the published ones (42% of the absolute temperature; +162 K with its sign), or 120 K (23%; +40 K) if their carbon can become graphite, against 85 K for guessing their median. Many of the published ones are only upper bounds, and one is disputed. On the old cases, which are no test of the changes, it grew the metal in 19 of the 24 that did (RPBE in 4, and rev-vdW-DF2 in 2 if every adsorbate crowds every other), and wrongly in 3 of the 11 that didn't. It was off by 78 K (16%; +58 K) in 18 lowest reported temperatures of growth, against 47 K for guessing, and by 267 K (50%; +255 K) in 8 of decomposition, or 126 K (24%; +37 K) with graphite, against 86 K. Temperatures outside 50 to 650 °C count as those ends, and without graphite 9 of the 15 precursors didn't decompose below 650 °C. Most of the processes that grew the metal burn the ligands of Ru, Rh or Ir, and none confirms the model's growth from a chloride, or of a silicide or an aluminide. The model also missed our pass mark on published processes for Co, Cu, Ni, Pt, W and four nitrides, with no silicide or aluminide among them. They were listed beforehand, but the model was then changed after runs on closely related cycles, and a few weren't calculated. In rev-vdW-DF2 it grew the metal in 13 of 15 that did (7 if every adsorbate crowds every other, and 4 in RPBE), though two of those were only a Cu precursor's own decomposition. The count stayed at 13 until more of nitrogen's steps were added, which made it 14, but that came after these results had been seen, so the gain is no test. It grew the metal in just 2 of 12 more that had been set aside as poorer tests. It grew a conducting nitride in 2 of 10 that did, and only from 450 °C. Of 28 that gave an oxide, another nitride or nothing, it wrongly grew the conductor in 11 (4 with that crowding), and nothing in 14. With O₂ or O₃ as the only co-reactant, all 12 processes of Co, Cu, Ni and W really gave oxides, but it gave the metal in 7. It was off by a mean 122 K (23% of the absolute temperature; +89 K with its sign) in 11 lowest reported temperatures of growth, most of all on the nitrides, against 79 K for guessing their median. In 11 temperatures of decomposition, many only bounds and none on Cu or Ni, it was off by 264 K (51%; +264 K), or 135 K (26%; +84 K) with graphite, against 66 K. Those figures count as 650 °C the 2 that didn't grow below that, and the 7 that didn't decompose (1 with graphite)."], "members": [{"member": "Ti(C6H6)2", "note": "No temperature can be given in RPBE. On a nitride the model has only some of the states through which a real cycle may run, and the metal has to lose its halogens and organic ligands before it joins the film. That can decide the outcome, so a lack of growth may be false. Any metal from the precursor by itself grows at this compound face's rates, though it would soon cover the face, so such growth may be false. The precursor's carbon has no sink in the model's main runs, so any that stays shuts the face, and limits the growth by assumption. A lack of deposition by the precursor alone, or a window's upper end, is therefore no sign that it's stable. In the other limit, if its carbon can also become graphite with no barrier, which may be too easy, the precursor alone first goes on depositing at 475 °C in rev-vdW-DF2. Only bare C atoms and chains become graphite, so any other fragments can jam the face, and delay that by over 100 K.", "rev-vdW-DF2": 748.0, "r²SCAN+rVV10": 773.0, "optB88-vdW": 748.0}, {"member": "Ti(CH3)2Cp2", "note": "No temperature can be given in rev-vdW-DF2, r²SCAN+rVV10, optB88-vdW and RPBE. On a nitride the model has only some of the states through which a real cycle may run, and the metal has to lose its halogens and organic ligands before it joins the film. That can decide the outcome, so a lack of growth may be false. The precursor's carbon has no sink in the model's main runs, so any that stays shuts the face, and limits the growth by assumption. A lack of deposition by the precursor alone, or a window's upper end, is therefore no sign that it's stable. In the other limit, if its carbon can also become graphite with no barrier, which may be too easy, the precursor alone still stops up to 650 °C in rev-vdW-DF2. Other residues, or fragments that don't reach bare C, can still shut the face, so that is no sign of stability either."}, {"member": "Ti(CH3)Cl3", "note": "On a nitride the model has only some of the states through which a real cycle may run, and the metal has to lose its halogens and organic ligands before it joins the film. That can decide the outcome, so a lack of growth may be false. Any metal from the precursor by itself grows at this compound face's rates, though it would soon cover the face, so such growth may be false. The precursor's carbon has no sink in the model's main runs, so any that stays shuts the face, and limits the growth by assumption. A lack of deposition by the precursor alone, or a window's upper end, is therefore no sign that it's stable. In the other limit, if its carbon can also become graphite with no barrier, which may be too easy, the precursor alone first goes on depositing at 425 °C in rev-vdW-DF2. Only bare C atoms and chains become graphite, so any other fragments can jam the face, and delay that by over 100 K.", "r²SCAN+rVV10": 798.0, "optB88-vdW": 723.0, "RPBE": 873.0}, {"member": "Ti(CH3CH(CH3)O)4", "note": "No temperature can be given in RPBE. With shared crowding, 748 K. On a nitride the model has only some of the states through which a real cycle may run, and the metal has to lose its halogens and organic ligands before it joins the film. That can decide the outcome, so a lack of growth may be false. Any metal from the precursor by itself grows at this compound face's rates, though it would soon cover the face, so such growth may be false. The precursor's carbon has no sink in the model's main runs, so any that stays shuts the face, and limits the growth by assumption. A lack of deposition by the precursor alone, or a window's upper end, is therefore no sign that it's stable. In the other limit, if its carbon can also become graphite with no barrier, which may be too easy, the precursor alone first goes on depositing at 450 °C in rev-vdW-DF2. Only bare C atoms and chains become graphite, so any other fragments can jam the face, and delay that by over 100 K.", "rev-vdW-DF2": 723.0, "r²SCAN+rVV10": 748.0, "optB88-vdW": 723.0}, {"member": "Ti(N(CH3)2)2Cl2", "note": "No temperature can be given in RPBE. On a nitride the model has only some of the states through which a real cycle may run, and the metal has to lose its halogens and organic ligands before it joins the film. That can decide the outcome, so a lack of growth may be false. What the precursor deposits by itself may be the film, or a solid that would soon cover the face, though it grows at this face's rates. The precursor's carbon has no sink in the model's main runs, so any that stays shuts the face, and limits the growth by assumption. A lack of deposition by the precursor alone, or a window's upper end, is therefore no sign that it's stable. In the other limit, if its carbon can also become graphite with no barrier, which may be too easy, the precursor alone first goes on depositing at 450 °C in rev-vdW-DF2. Only bare C atoms and chains become graphite, so any other fragments can jam the face, and delay that by over 100 K.", "rev-vdW-DF2": 723.0, "r²SCAN+rVV10": 723.0}, {"member": "Ti(N(CH3)2)3Cp", "note": "No temperature can be given in RPBE. With shared crowding, none. On a nitride the model has only some of the states through which a real cycle may run, and the metal has to lose its halogens and organic ligands before it joins the film. That can decide the outcome, so a lack of growth may be false. What the precursor deposits by itself may be the film, or a solid that would soon cover the face, though it grows at this face's rates. The precursor's carbon has no sink in the model's main runs, so any that stays shuts the face, and limits the growth by assumption. A lack of deposition by the precursor alone, or a window's upper end, is therefore no sign that it's stable. In the other limit, if its carbon can also become graphite with no barrier, which may be too easy, the precursor alone first goes on depositing at 425 °C in rev-vdW-DF2. Only bare C atoms and chains become graphite, so any other fragments can jam the face, and delay that by over 100 K.", "r²SCAN+rVV10": 773.0, "optB88-vdW": 648.0}, {"member": "TiCpCl3", "note": "No temperature can be given in rev-vdW-DF2, r²SCAN+rVV10, optB88-vdW and RPBE. On a nitride the model has only some of the states through which a real cycle may run, and the metal has to lose its halogens and organic ligands before it joins the film. That can decide the outcome, so a lack of growth may be false. The precursor's carbon has no sink in the model's main runs, so any that stays shuts the face, and limits the growth by assumption. A lack of deposition by the precursor alone, or a window's upper end, is therefore no sign that it's stable. In the other limit, if its carbon can also become graphite with no barrier, which may be too easy, the precursor alone still stops up to 650 °C in rev-vdW-DF2. Other residues, or fragments that don't reach bare C, can still shut the face, so that is no sign of stability either."}]}, {"quantity": "the width of the film's window of self-limited growth up to 400 °C, in K (25 for each temperature in it)", "methods_and_checks": ["Our own mean-field simulations of thermal ALD on one face of the film, every 25 °C from 50 to 650 °C, with rate constants from plane-wave DFT: rev-vdW-DF2's structures and vibrations, and each functional's single points. Doses are 10 Pa of the precursor for 2 s and 100 Pa of each co-reactant for 10 s. optB88-vdW is close kin to rev-vdW-DF2, and RPBE has no dispersion, which can give a molecule a false barrier to landing. The model has only the film's own surface and buries free carbon only where a quantity says so, so it can miss the decomposition that ends a real window. It assumes that by-products never return, so that an uphill cycle can run, that a dose of Si or B limits itself, and that just one layer of a compound film can react in a cycle, and mixes freely. It also assumes that H and a co-reactant's own species don't crowd the precursor's, though in DFT's layers they do. Many windows rest on that, so a note gives rev-vdW-DF2's value with shared crowding where it differs. Each cycle has its own list of steps, whose choice can change a carbon-bearing precursor's growth hundreds of times, and decide whether there is any. A full layer can jam, since a step's products need their whole size in it, which can give a false lack of growth. Growth can be very sensitive to those sizes: making one residue 7% smaller cut one cycle's a hundredfold, and giving fragments that differ only in H their own sizes, in place of one, moved some onsets by over 200 K, in several functionals alike. Growth counts as the film's where it's near its composition, the precursor doesn't go on depositing with its residues, and no one foreign solid stays favoured, with over one atom a nm² of its foreign elements on the face, through all the doses (in unlimited growth, the precursor's) of the last cycle, or of most of the last ones where they swing. One usually is after some dose, so a real film may be impure. Growth doesn't count as self-limited where a longer dose of the precursor, or of a co-reactant with Al or Zn, was found to raise the deposit steeply, to several layers. All four functionals put every checked deposition from a halide, a carbonyl or RuO4 too far uphill, by about half of its enthalpy's mean size, so a lack of growth, or etching, may be false even where they agree. This model missed our pass mark against published processes (70% of each outcome right, and temperatures within 50 K, better than guessing their median and 75% in order). So did an earlier version, whose cases guided its changes. It ran at its own doses, on flat faces, and is fitted to no case, but wasn't built blind to any. Growth counted, self-limited or not, at any temperature that the paper tried, unless one foreign solid stayed favoured. The figures are rev-vdW-DF2's. Its new cases are too few for a pass. Of 6 processes that grew the metal, it grew it in 3, but all of those are just old cases with one more dose. In 6 that grew an oxide or a nitride, it grew no metal, but nothing else either. For 7 precursors, its temperatures of decomposition were a mean 219 K from the published ones (42% of the absolute temperature; +162 K with its sign), or 120 K (23%; +40 K) if their carbon can become graphite, against 85 K for guessing their median. Many of the published ones are only upper bounds, and one is disputed. On the old cases, which are no test of the changes, it grew the metal in 19 of the 24 that did (RPBE in 4, and rev-vdW-DF2 in 2 if every adsorbate crowds every other), and wrongly in 3 of the 11 that didn't. It was off by 78 K (16%; +58 K) in 18 lowest reported temperatures of growth, against 47 K for guessing, and by 267 K (50%; +255 K) in 8 of decomposition, or 126 K (24%; +37 K) with graphite, against 86 K. Temperatures outside 50 to 650 °C count as those ends, and without graphite 9 of the 15 precursors didn't decompose below 650 °C. Most of the processes that grew the metal burn the ligands of Ru, Rh or Ir, and none confirms the model's growth from a chloride, or of a silicide or an aluminide. The model also missed our pass mark on published processes for Co, Cu, Ni, Pt, W and four nitrides, with no silicide or aluminide among them. They were listed beforehand, but the model was then changed after runs on closely related cycles, and a few weren't calculated. In rev-vdW-DF2 it grew the metal in 13 of 15 that did (7 if every adsorbate crowds every other, and 4 in RPBE), though two of those were only a Cu precursor's own decomposition. The count stayed at 13 until more of nitrogen's steps were added, which made it 14, but that came after these results had been seen, so the gain is no test. It grew the metal in just 2 of 12 more that had been set aside as poorer tests. It grew a conducting nitride in 2 of 10 that did, and only from 450 °C. Of 28 that gave an oxide, another nitride or nothing, it wrongly grew the conductor in 11 (4 with that crowding), and nothing in 14. With O₂ or O₃ as the only co-reactant, all 12 processes of Co, Cu, Ni and W really gave oxides, but it gave the metal in 7. It was off by a mean 122 K (23% of the absolute temperature; +89 K with its sign) in 11 lowest reported temperatures of growth, most of all on the nitrides, against 79 K for guessing their median. In 11 temperatures of decomposition, many only bounds and none on Cu or Ni, it was off by 264 K (51%; +264 K), or 135 K (26%; +84 K) with graphite, against 66 K. Those figures count as 650 °C the 2 that didn't grow below that, and the 7 that didn't decompose (1 with graphite)."], "members": [{"member": "Ti(C6H6)2", "note": "With shared crowding, 125 K. On a nitride the model has only some of the states through which a real cycle may run, and the metal has to lose its halogens and organic ligands before it joins the film. That can decide the outcome, so a lack of growth may be false. Any metal from the precursor by itself grows at this compound face's rates, though it would soon cover the face, so such growth may be false. The precursor's carbon has no sink in the model's main runs, so any that stays shuts the face, and limits the growth by assumption. A lack of deposition by the precursor alone, or a window's upper end, is therefore no sign that it's stable. In the other limit, if its carbon can also become graphite with no barrier, which may be too easy, the precursor alone first goes on depositing at 475 °C in rev-vdW-DF2. Only bare C atoms and chains become graphite, so any other fragments can jam the face, and delay that by over 100 K. ", "rev-vdW-DF2": 100.0, "r²SCAN+rVV10": 75.0, "optB88-vdW": 175.0, "RPBE": 0.0}, {"member": "Ti(CH3)2Cp2", "note": "With shared crowding, 25 K. On a nitride the model has only some of the states through which a real cycle may run, and the metal has to lose its halogens and organic ligands before it joins the film. That can decide the outcome, so a lack of growth may be false. The precursor's carbon has no sink in the model's main runs, so any that stays shuts the face, and limits the growth by assumption. A lack of deposition by the precursor alone, or a window's upper end, is therefore no sign that it's stable. In the other limit, if its carbon can also become graphite with no barrier, which may be too easy, the precursor alone still stops up to 650 °C in rev-vdW-DF2. Other residues, or fragments that don't reach bare C, can still shut the face, so that is no sign of stability either.", "rev-vdW-DF2": 0.0, "r²SCAN+rVV10": 100.0, "optB88-vdW": 50.0, "RPBE": 0.0}, {"member": "Ti(CH3)Cl3", "note": "With shared crowding, 100 K. On a nitride the model has only some of the states through which a real cycle may run, and the metal has to lose its halogens and organic ligands before it joins the film. That can decide the outcome, so a lack of growth may be false. In rev-vdW-DF2 a deposit of another composition grows at 650 °C, which doesn't count as the film. At 650 °C the solids gain 0.57 N for each Ti. Any metal from the precursor by itself grows at this compound face's rates, though it would soon cover the face, so such growth may be false. The precursor's carbon has no sink in the model's main runs, so any that stays shuts the face, and limits the growth by assumption. A lack of deposition by the precursor alone, or a window's upper end, is therefore no sign that it's stable. In the other limit, if its carbon can also become graphite with no barrier, which may be too easy, the precursor alone first goes on depositing at 425 °C in rev-vdW-DF2. Only bare C atoms and chains become graphite, so any other fragments can jam the face, and delay that by over 100 K.", "rev-vdW-DF2": 75.0, "r²SCAN+rVV10": 0.0, "optB88-vdW": 75.0, "RPBE": 0.0}, {"member": "Ti(CH3CH(CH3)O)4", "note": "On a nitride the model has only some of the states through which a real cycle may run, and the metal has to lose its halogens and organic ligands before it joins the film. That can decide the outcome, so a lack of growth may be false. Any metal from the precursor by itself grows at this compound face's rates, though it would soon cover the face, so such growth may be false. The precursor's carbon has no sink in the model's main runs, so any that stays shuts the face, and limits the growth by assumption. A lack of deposition by the precursor alone, or a window's upper end, is therefore no sign that it's stable. In the other limit, if its carbon can also become graphite with no barrier, which may be too easy, the precursor alone first goes on depositing at 450 °C in rev-vdW-DF2. Only bare C atoms and chains become graphite, so any other fragments can jam the face, and delay that by over 100 K.", "rev-vdW-DF2": 0.0, "r²SCAN+rVV10": 0.0, "RPBE": 0.0}, {"member": "Ti(N(CH3)2)2Cl2", "note": "On a nitride the model has only some of the states through which a real cycle may run, and the metal has to lose its halogens and organic ligands before it joins the film. That can decide the outcome, so a lack of growth may be false. What the precursor deposits by itself may be the film, or a solid that would soon cover the face, though it grows at this face's rates. The precursor's carbon has no sink in the model's main runs, so any that stays shuts the face, and limits the growth by assumption. A lack of deposition by the precursor alone, or a window's upper end, is therefore no sign that it's stable. In the other limit, if its carbon can also become graphite with no barrier, which may be too easy, the precursor alone first goes on depositing at 450 °C in rev-vdW-DF2. Only bare C atoms and chains become graphite, so any other fragments can jam the face, and delay that by over 100 K.", "rev-vdW-DF2": 0.0, "r²SCAN+rVV10": 0.0, "optB88-vdW": 0.0, "RPBE": 0.0}, {"member": "Ti(N(CH3)2)3Cp", "note": "At 350 °C rev-vdW-DF2 favours solid C after Ti(N(CH3)2)3Cp, by 0.64 eV an atom; and C after H2, by 0.53 eV an atom. The model keeps such atoms on top, for another dose to remove, so a real film may be less pure, or that solid. On a nitride the model has only some of the states through which a real cycle may run, and the metal has to lose its halogens and organic ligands before it joins the film. That can decide the outcome, so a lack of growth may be false. What the precursor deposits by itself may be the film, or a solid that would soon cover the face, though it grows at this face's rates. The precursor's carbon has no sink in the model's main runs, so any that stays shuts the face, and limits the growth by assumption. A lack of deposition by the precursor alone, or a window's upper end, is therefore no sign that it's stable. In the other limit, if its carbon can also become graphite with no barrier, which may be too easy, the precursor alone first goes on depositing at 425 °C in rev-vdW-DF2. Only bare C atoms and chains become graphite, so any other fragments can jam the face, and delay that by over 100 K.", "rev-vdW-DF2": 75.0, "RPBE": 0.0}, {"member": "TiBr4", "note": "On a nitride the model has only some of the states through which a real cycle may run, and the metal has to lose its halogens and organic ligands before it joins the film. That can decide the outcome, so a lack of growth may be false. Whether the film grows up to 400 °C in rev-vdW-DF2 is reversed if a metal atom can join or leave the film with one halogen, as at a kink.", "rev-vdW-DF2": 0.0, "r²SCAN+rVV10": 0.0, "optB88-vdW": 0.0, "RPBE": 0.0}, {"member": "TiCl4", "note": "On a nitride the model has only some of the states through which a real cycle may run, and the metal has to lose its halogens and organic ligands before it joins the film. That can decide the outcome, so a lack of growth may be false. Whether the film grows up to 400 °C in rev-vdW-DF2 is reversed if a metal atom can join or leave the film with one halogen, as at a kink.", "rev-vdW-DF2": 0.0, "r²SCAN+rVV10": 0.0, "optB88-vdW": 0.0, "RPBE": 0.0}, {"member": "TiCpCl3", "note": "On a nitride the model has only some of the states through which a real cycle may run, and the metal has to lose its halogens and organic ligands before it joins the film. That can decide the outcome, so a lack of growth may be false. The precursor's carbon has no sink in the model's main runs, so any that stays shuts the face, and limits the growth by assumption. A lack of deposition by the precursor alone, or a window's upper end, is therefore no sign that it's stable. In the other limit, if its carbon can also become graphite with no barrier, which may be too easy, the precursor alone still stops up to 650 °C in rev-vdW-DF2. Other residues, or fragments that don't reach bare C, can still shut the face, so that is no sign of stability either.", "rev-vdW-DF2": 0.0, "r²SCAN+rVV10": 0.0, "optB88-vdW": 0.0, "RPBE": 0.0}, {"member": "TiF4", "note": "On a nitride the model has only some of the states through which a real cycle may run, and the metal has to lose its halogens and organic ligands before it joins the film. That can decide the outcome, so a lack of growth may be false.", "rev-vdW-DF2": 0.0, "r²SCAN+rVV10": 0.0, "optB88-vdW": 0.0, "RPBE": 0.0}, {"member": "TiI4", "note": "On a nitride the model has only some of the states through which a real cycle may run, and the metal has to lose its halogens and organic ligands before it joins the film. That can decide the outcome, so a lack of growth may be false. Whether the film grows up to 400 °C in rev-vdW-DF2 is reversed if a metal atom can join or leave the film with one halogen, as at a kink.", "rev-vdW-DF2": 0.0, "r²SCAN+rVV10": 0.0, "optB88-vdW": 0.0, "RPBE": 0.0}]}]}